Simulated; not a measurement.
{"formula": "CuF2", "space_group": "P2_1/c", "property": "magnetic ordering temperature, exchange couplings and magnons", "method": {"name": "r²SCAN fit to collinear orders' energies, with a classical Monte Carlo", "program": "The DFT code and UppASD 6.0.2", "known_error": "On insulators in our tests, it came within a quarter of the measured ordering temperature for 8 of 17, and was mostly too high."}, "notes": ["The couplings are from the energies of collinear orders, with the relaxed crystal held. 33 runs were made, in cells of up to 24 atoms. The k-meshes have 36 to 126 points.", "The Curie–Weiss temperature is much rougher than an ordering temperature, and can have the wrong sign where couplings compete.", "With the same couplings, quantum spins S would have mean-field and Curie–Weiss temperatures (S + 1)/S times as large as these classical ones.", "The remaining notes are on the crystal's structure and ground state.", "r²SCAN can choose the wrong magnetic order, or give one to a crystal that really has none."], "caution": "Some of these results are doubtful; see the notes after them.", "structure": {"cell": {"a": 3.331, "b": 4.528, "c": 5.303, "beta": 120.58}, "sites": [["Cu", "2a", 0, 0, 0], ["F", "4e", 0.2483, 0.1993, 0.7904]], "relaxed_in": "r²SCAN", "starting_structure": "a measured one from the Crystallography Open Database"}, "values": {"neel_temperature_K": null}, "measured": ["The measured magnetic order is antiferromagnetic, at 1.9 K, by neutron diffraction, on a powder (Chatterji and Hansen, arXiv:1106.1349, 2011).", "The measured Néel temperature is 72 ± 9 K, by neutron diffraction, on a powder (Chatterji and Hansen, arXiv:1106.1349, 2011).", "A real order can be non-collinear, or repeat over a longer distance than any of the few arrangements that are calculated."], "ground_state": {"method": "r²SCAN", "program": "dft", "energy_above_hull_meV_per_atom": 0, "magnetic_order": "antiferromagnetic"}, "notes_on_the_results": {"notes": ["This fit gave KCuF₃ five times its measured temperature, so with spins on Cu none of the figures below is given as a value.", "They are fitted to E = −Σ J e·e over pairs of unit vectors, so a positive J favours parallel spins. There are 16 couplings, out to 7.0 Å, which take in those of longer bonds. Of the couplings, 8 are too small to tell from none, and taken as none. The fit misses the energies by 0.11 meV per spin, where those energies span 36 meV per spin. The spins are Cu 1.0 μB, by the orders' net moments.", "The chief couplings in meV, each with the first atom's number of such neighbours and how their spins lie: Cu–Cu +1.44 (2 at 3.33 Å, opposed), −7.59 (4 at 3.49 Å, opposed), +1.31 (4 at 3.78 Å, parallel), −0.37 (2 at 5.30 Å, parallel), −0.43 (2 at 5.62 Å, opposed), +0.10 (4 at 5.68 Å, parallel), −0.72 (2 at 6.46 Å, opposed), −0.20 (2 at 6.97 Å, parallel).", "All of one atom's couplings add up to: Cu +34.3 meV. In such a sum each counts as positive where it favours this order. In the model, parallel spins lie 30 meV per spin above this order, with the structure held.", "In the model this order is stable against every small turn, so no spiral, canting or other order lies lower.", "In a classical Monte Carlo (UppASD) it orders at 91 K, against 133 K in mean field. The Curie–Weiss temperature is −98 K.", "Magnons, by UppASD's linear spin-wave theory without anisotropy: their band is 76 meV wide, and long waves travel at 25 km/s in the fastest direction and 9.8 in the slowest.", "The remaining notes are on the crystal's structure and ground state.", "Only estimates put some other structures of this formula higher, so one may still be lower. They rest partly on a stored DFT result in the DFT code's r²SCAN, and partly on a structure that a learned potential relaxed, and DFT didn't.", "Without a U, the gap in r²SCAN of a compound with moments on an open d shell can be several times too narrow."]}, "run_times": {"this_property": ["r²SCAN single point, 20 runs (spin-polarised): from 9 s (6 atoms, 126 k-points) to 88 s (24 atoms, 36 k-points) on 4 vCPUs, summing to 8.3 min.", "r²SCAN single point, 13 runs (24 atoms, spin-polarised): from 12 s to 58 s (both of those: 40 k-points) on 16 vCPUs, summing to 5.7 min.", "UppASD, classical Heisenberg Monte Carlo temperature scan with the model's ground state and spin waves (4 spins and 44 couplings per cell, supercells of some thousands of spins): 33 s on 16 vCPUs (AMD EPYC).", "Together these used 2.2 vCPU-hours."]}}